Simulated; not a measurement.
{"material": "amorphous SiO₂/largely crystalline HfO₂ with an oxide layer of V, at 3.6×10¹⁴ cations/cm²", "family": "thinner and thicker dipole layers between amorphous silica and largely crystalline hafnia", "design": {"dopant": "V", "codopant": null, "share": 50, "cations": 4}, "added_cations_1e14_per_cm2": {"V": 3.63}, "method": "Learned potentials made this structure. NEP89 quenched the two films, and PET-MAD relaxed them, and then, with every mass set to 25 u, melted the middle of the stack at 5000 K, held it at 3200 K for 4.5 ps, cooled it to 1400 K in 9 ps and then to 100 K, and relaxed it. r²SCAN at 500 eV (PAW, Γ point, dipole correction) then relaxed it for up to 12 steps, towards 0.12 eV/Å. Atoms tagged 0 stayed where the potentials put them, and those tagged 2 moved as one body. The undoped stacks' and crystalline oxides' values were calculated beforehand in the DFT code, with the same PAW files. A threshold shift is the vacuum step of a blank, which is the same stack with a layer of HfO₂, less this stack's. The blank's layer has as many cations as this one. What HSE06 adds to the blank is taken from a blank with eight. No cell was tested for whether bonds still join the silica to the hafnia.", "check_against_measurements": "At this dose the method failed its check. With La, Al and Y, mean shifts from the blank were 0.165 V off, where predicting no shift gives 0.166, though the three came out in the measured order. From the stack with no layer, which wasn't the check's zero, they were 0.05 V off. The measured values were interpolated or scaled from other doses, and the other elements and quantities are unchecked at this one. No measured shift was compared for V.", "limits": "There is no silicon channel, gate metal or fixed charge, and the layer was put at the interface by hand. The potentials have no explicit long-range electrostatics. PET-MAD's energies favour large dipoles more than r²SCAN's do, so it probably exaggerates differences between layers. The slab's free faces can set its gap. The melt's height is fixed by an assumed volume for each oxide, which the added thickness mostly repeats.", "note": "This is one small glass. Its step scatters from glass to glass by 0.6 to 1.2 V, depending on the layer, so only the mean of many is a prediction. A state's shares are as the DFT code divides it among the atoms, and another division would give other shares.", "zero_of_the_shifts": "The blank only adds HfO₂ to HfO₂, which should shift nothing, yet its vacuum step lies 0.21 ± 0.05 V from that of the stack with no layer, for an unknown cause. So the zero of these shifts is unsure by about that much, and those from the blank were mostly more negative than the measured ones. This layer's mean shift is negative from the blank and positive from the stack with no layer, so the calculation doesn't show which way it moves a threshold.", "threshold_shift_of_all_cells_V": {"mean": -0.183, "standard_error": 0.064, "cells": 127, "mean_from_the_stack_with_no_layer": 0.032}, "r2SCAN": {"vacuum_step_hafnia_less_silica_eV": -1.107, "slab_gap_eV": 1.957, "highest_filled_state_shares": {"Si": 0.0, "O": 0.94, "Hf": 0.05, "V": 0.0}, "lowest_empty_state_shares": {"Si": 0.01, "O": 0.27, "Hf": 0.02, "V": 0.7}, "threshold_shift_V": 0.04, "largest_force_left_eV_per_angstrom": 0.091, "dopants": {"V": {"effective_coordination_number": 3.77, "oxygen_bond_angstrom": 1.711, "share_of_its_oxygens_on_Si": 0.27, "share_of_its_oxygens_on_Hf": 0.67}}, "Si_O_Si_bridges": 43, "oxygens_on_one_Si": 10, "O_O_bonds": 0}, "structure_from_the_learned_potentials": {"cell_angstrom": [10.5, 10.5, 28.0], "elements": "Si Si Si O O Si O Si O O O O O Si O Si O Si O O O Si O O Si O O O O O Si Si Si O Si Si O Si O O O O Si O Si O O O O O Si Si O O O Si Si O O O Si O O Si O O O O O O O O Hf O O O Hf O O O O O O O O O O O Hf Hf O O O O Hf O Hf Hf Hf Hf Hf O O O O Hf O Hf O Hf Hf O O O O Hf O O Hf O Hf Hf Hf O O Hf Hf O Hf Hf O O O O Hf O O O O O O O O O O O O O V O O V O O O V O V", "tags": "10000010011110101010001000001111110011000001101000111111111011110110100012221221221222211111122111212121121212221121112221122111221221211122122111111111111111", "positions_angstrom": [[3.406, 6.211, 11.757], [4.351, 6.326, 8.708], [2.448, 8.462, 7.859], [2.838, 4.144, 6.019], [7.627, 9.33, 5.161], [5.653, 1.527, 7.609], [5.107, 0.816, 8.937], [7.677, 0.293, 5.856], [6.146, 0.677, 6.289], [9.419, 1.936, 13.563], [6.096, 7.329, 11.531], [3.672, 6.508, 10.187], [4.594, 5.2, 12.126], [7.079, 5.138, 5.962], [7.215, 9.442, 10.257], [1.261, 4.443, 6.269], [1.363, 3.689, 10.222], [0.442, 7.311, 6.21], [4.646, 9.292, 10.553], [1.574, 8.473, 6.476], [0.241, 3.421, 5.468], [9.214, 2.897, 5.784], [6.938, 4.822, 11.123], [8.537, 1.519, 5.125], [8.112, 7.9, 5.791], [5.745, 7.101, 8.55], [7.882, 7.853, 7.412], [10.353, 6.924, 7.661], [9.349, 4.278, 9.914], [9.676, 9.936, 14.141], [0.093, 7.587, 9.166], [8.741, 9.984, 10.329], [6.082, 5.789, 12.115], [0.438, 6.201, 9.948], [7.291, 6.694, 8.401], [4.309, 4.074, 6.698], [6.263, 9.704, 12.683], [6.047, 8.908, 11.238], [3.362, 9.729, 8.207], [4.557, 2.524, 7.01], [8.149, 4.062, 5.4], [8.451, 0.153, 7.274], [8.473, 1.536, 8.142], [9.648, 8.742, 9.835], [3.974, 10.37, 9.547], [7.405, 5.312, 7.553], [1.463, 8.431, 9.125], [3.285, 7.091, 7.774], [7.002, 2.208, 8.212], [9.685, 7.836, 5.357], [3.123, 7.907, 14.343], [8.474, 5.335, 10.838], [8.175, 6.565, 9.744], [2.108, 5.342, 12.087], [10.342, 2.937, 17.152], [10.061, 0.573, 13.0], [2.496, 0.992, 11.933], [8.971, 0.915, 9.579], [0.918, 0.548, 12.097], [4.376, 4.826, 8.132], [1.706, 3.824, 11.779], [6.451, 5.848, 13.655], [2.672, 2.597, 12.173], [0.368, 4.651, 9.384], [0.984, 4.418, 7.889], [2.865, 0.666, 10.394], [3.534, 0.258, 12.934], [9.368, 2.627, 7.382], [8.918, 10.343, 11.947], [7.318, 6.586, 5.227], [1.026, 5.926, 5.631], [5.529, 4.662, 5.772], [0.947, 9.875, 18.754], [3.864, 6.399, 21.052], [6.351, 1.152, 22.812], [3.864, 9.898, 21.054], [6.687, 2.953, 18.816], [6.393, 6.399, 20.855], [1.146, 6.395, 20.876], [5.574, 2.637, 17.078], [6.35, 4.65, 22.809], [3.552, 1.145, 22.872], [2.959, 6.76, 15.452], [8.791, 8.146, 22.875], [1.106, 4.645, 22.832], [6.351, 8.155, 22.805], [9.12, 2.892, 21.06], [7.562, 1.125, 18.575], [6.596, 9.9, 18.759], [4.201, 7.916, 17.337], [0.023, 8.113, 19.225], [0.22, 4.68, 19.16], [0.827, 5.79, 16.971], [6.393, 9.906, 20.851], [2.403, 6.396, 22.455], [3.286, 0.552, 15.778], [1.38, 6.6, 18.749], [9.56, 4.775, 17.182], [10.238, 1.144, 21.355], [8.258, 5.787, 14.34], [7.644, 9.897, 22.44], [3.169, 6.038, 18.027], [1.148, 9.897, 20.874], [7.595, 8.217, 18.621], [5.479, 1.944, 14.42], [2.402, 2.894, 22.455], [7.186, 4.036, 15.263], [10.235, 4.643, 21.358], [5.645, 6.643, 17.026], [7.644, 6.396, 22.442], [2.402, 9.896, 22.456], [9.12, 9.894, 21.058], [0.748, 10.272, 16.728], [4.407, 8.708, 14.984], [6.395, 2.895, 20.852], [1.036, 2.689, 18.678], [2.358, 0.9, 18.716], [10.401, 1.086, 19.265], [7.643, 2.893, 22.441], [3.551, 8.146, 22.871], [4.982, 4.648, 21.336], [2.709, 4.905, 16.357], [6.641, 6.402, 18.669], [1.148, 2.89, 20.873], [3.866, 2.897, 21.056], [5.013, 0.009, 14.223], [3.95, 1.333, 17.658], [1.02, 1.296, 14.52], [4.981, 8.15, 21.334], [4.983, 1.148, 21.335], [1.644, 3.74, 14.993], [1.107, 8.147, 22.832], [8.79, 4.643, 22.873], [5.017, 9.945, 17.413], [10.236, 8.146, 21.357], [2.754, 3.159, 17.568], [5.117, 1.323, 19.268], [5.086, 8.017, 19.196], [1.107, 1.148, 22.832], [8.793, 1.142, 22.874], [0.365, 3.692, 12.68], [9.121, 6.396, 21.063], [3.55, 4.648, 22.87], [2.346, 8.445, 18.191], [7.909, 4.591, 18.404], [7.028, 10.146, 14.992], [3.315, 7.489, 12.779], [5.475, 4.627, 19.264], [5.712, 3.318, 15.437], [9.644, 4.306, 14.983], [8.568, 6.236, 16.231], [7.98, 9.498, 13.785], [8.06, 7.89, 13.986], [8.979, 5.754, 12.316], [1.876, 8.992, 14.464], [1.675, 0.003, 15.359], [4.407, 4.374, 15.358], [0.195, 3.157, 14.299]]}, "structure_after_r2SCAN": {"cell_angstrom": [10.5, 10.5, 28.0], "elements": "Si Si Si O O Si O Si O O O O O Si O Si O Si O O O Si O O Si O O O O O Si Si Si O Si Si O Si O O O O Si O Si O O O O O Si Si O O O Si Si O O O Si O O Si O O O O O O O O Hf O O O Hf O O O O O O O O O O O Hf Hf O O O O Hf O Hf Hf Hf Hf Hf O O O O Hf O Hf O Hf Hf O O O O Hf O O Hf O Hf Hf Hf O O Hf Hf O Hf Hf O O O O Hf O O O O O O O O O O O O O V O O V O O O V O V", "tags": "10000010011110101010001000001111110011000001101000111111111011110110100012221221221222211111122111212121121212221121112221122111221221211122122111111111111111", "positions_angstrom": [[3.473, 6.041, 11.716], [4.351, 6.326, 8.708], [2.448, 8.462, 7.859], [2.838, 4.144, 6.019], [7.627, 9.33, 5.161], [5.653, 1.527, 7.609], [5.158, 0.772, 8.927], [7.677, 0.293, 5.856], [6.146, 0.677, 6.289], [9.543, 1.733, 13.599], [6.143, 7.174, 11.41], [3.653, 6.421, 10.165], [4.678, 5.028, 12.01], [7.079, 5.138, 5.962], [7.257, 9.347, 10.192], [1.261, 4.443, 6.269], [1.47, 3.655, 10.191], [0.442, 7.311, 6.21], [4.707, 9.19, 10.496], [1.574, 8.473, 6.476], [0.241, 3.421, 5.468], [9.214, 2.897, 5.784], [7.024, 4.689, 11.061], [8.537, 1.519, 5.125], [8.112, 7.9, 5.791], [5.745, 7.101, 8.55], [7.882, 7.853, 7.412], [10.353, 6.924, 7.661], [9.423, 4.202, 9.876], [9.824, 9.704, 14.046], [0.122, 7.544, 9.169], [8.761, 9.935, 10.293], [6.153, 5.65, 12.042], [0.476, 6.163, 9.957], [7.291, 6.694, 8.401], [4.309, 4.074, 6.698], [6.365, 9.475, 12.628], [6.104, 8.758, 11.16], [3.362, 9.729, 8.207], [4.557, 2.524, 7.01], [8.149, 4.062, 5.4], [8.451, 0.153, 7.274], [8.473, 1.536, 8.142], [9.68, 8.703, 9.816], [4.042, 10.308, 9.532], [7.405, 5.312, 7.553], [1.487, 8.393, 9.135], [3.285, 7.091, 7.774], [7.002, 2.208, 8.212], [9.685, 7.836, 5.357], [3.284, 7.669, 14.254], [8.538, 5.248, 10.791], [8.214, 6.504, 9.719], [2.191, 5.184, 12.137], [10.642, 2.666, 16.912], [10.167, 0.391, 12.956], [2.58, 0.848, 11.923], [8.964, 0.888, 9.575], [1.0, 0.379, 12.025], [4.376, 4.826, 8.132], [1.789, 3.679, 11.761], [6.528, 5.742, 13.578], [2.752, 2.452, 12.156], [0.436, 4.612, 9.396], [0.984, 4.418, 7.889], [2.943, 0.592, 10.379], [3.612, 0.069, 12.898], [9.368, 2.627, 7.382], [8.967, 10.239, 11.918], [7.318, 6.586, 5.227], [1.026, 5.926, 5.631], [5.529, 4.662, 5.772], [1.272, 9.564, 18.566], [4.224, 6.077, 20.837], [6.711, 0.831, 22.596], [4.224, 9.577, 20.839], [7.006, 2.641, 18.605], [6.753, 6.078, 20.639], [1.506, 6.073, 20.66], [5.861, 2.353, 16.851], [6.71, 4.329, 22.594], [3.911, 0.824, 22.657], [3.175, 6.452, 15.272], [9.151, 7.825, 22.66], [1.465, 4.324, 22.616], [6.711, 7.834, 22.589], [9.48, 2.57, 20.845], [7.878, 0.819, 18.325], [6.912, 9.604, 18.532], [4.508, 7.635, 17.125], [0.352, 7.804, 19.022], [0.553, 4.361, 18.951], [1.101, 5.545, 16.792], [6.753, 9.584, 20.635], [2.762, 6.075, 22.24], [3.498, 0.308, 15.64], [1.712, 6.309, 18.559], [9.862, 4.51, 17.029], [10.598, 0.822, 21.14], [8.336, 5.597, 14.292], [8.004, 9.576, 22.224], [3.473, 5.731, 17.826], [1.507, 9.576, 20.659], [7.913, 7.929, 18.39], [5.669, 1.7, 14.174], [2.762, 2.573, 22.24], [7.393, 3.768, 14.974], [10.595, 4.322, 21.142], [5.923, 6.335, 16.791], [8.003, 6.075, 22.227], [2.762, 9.575, 22.24], [9.48, 9.573, 20.843], [0.95, 10.037, 16.578], [4.576, 8.444, 14.902], [6.755, 2.574, 20.637], [1.329, 2.376, 18.46], [2.672, 0.596, 18.531], [10.721, 0.775, 19.051], [8.003, 2.572, 22.226], [3.911, 7.825, 22.656], [5.342, 4.327, 21.12], [2.961, 4.611, 16.178], [6.986, 6.103, 18.397], [1.508, 2.569, 20.658], [4.226, 2.576, 20.841], [5.138, -0.219, 14.142], [4.254, 1.042, 17.492], [1.207, 1.078, 14.406], [5.341, 7.828, 21.118], [5.343, 0.827, 21.12], [1.837, 3.509, 14.808], [1.466, 7.826, 22.617], [9.149, 4.322, 22.658], [5.31, 9.678, 17.186], [10.596, 7.825, 21.142], [3.032, 2.856, 17.359], [5.452, 1.003, 19.062], [5.418, 7.722, 18.966], [1.467, 0.826, 22.617], [9.153, 0.821, 22.658], [0.415, 3.457, 12.586], [9.481, 6.074, 20.848], [3.91, 4.326, 22.655], [2.656, 8.154, 17.96], [8.242, 4.245, 18.26], [7.173, 9.974, 14.914], [3.467, 7.344, 12.682], [5.799, 4.31, 19.035], [5.932, 3.035, 15.219], [9.848, 4.188, 14.874], [8.67, 5.947, 16.228], [8.108, 9.301, 13.716], [8.192, 7.7, 13.965], [9.056, 5.62, 12.275], [2.031, 8.731, 14.394], [1.875, -0.224, 15.223], [4.626, 4.079, 15.138], [0.329, 2.95, 14.234]]}, "run_times": ["melt and quench of 2 cells with the learned potential PET-MAD, 64 runs (158 atoms): 4,164 to 5,514 s each on 4 vCPUs (AMD EPYC).", "r²SCAN relaxation, 128 runs (158 atoms): 107 to 878 s each on 16 vCPUs (AMD EPYC, Intel Xeon).", "HSE06 single point, 4 runs (158 atoms): 490 to 1,251 s each on 16 vCPUs (AMD EPYC, Intel Xeon)."]}